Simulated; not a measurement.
{"formula": "Zr5TiRu4", "space_group": "P4/mmm", "property": "electric field gradients and quadrupole couplings", "method": {"name": "r²SCAN", "program": "dft", "known_error": "In our tests on 74 crystals, none a known magnet or with a U, 83 quadrupole couplings lay typically 10% from the measured ones, but small ones can be far off, and in four salts with nearly degenerate d orbitals Fe's Mössbauer splittings were mostly 1.6 to 3 times too large."}, "notes": ["The gradients are for atoms at rest. Vzz is the tensor's principal value of largest size. A coupling is the size of eQVzz/h, for the isotope's tabulated quadrupole moment Q (Stone, IAEA, INDC(NDS)-0833, 2021). A site's number counts its element's sites in the structure's order.", "The gradients are those of the magnetic state, whose order, uneven filling of the orbitals or slight distortion can give a site a gradient or an asymmetry that the structure's symmetry forbids. Where it makes a site's atoms differ, the largest is given. An NQR line leaves out the hyperfine field of that order, which would split it.", "The remaining notes are on the crystal's structure and ground state.", "r²SCAN can give a metal moments that are too large, or that the real one lacks, and can choose the wrong order."], "structure": {"cell": {"a": 3.272, "c": 16.732}, "sites": [["Zr", "1a", 0, 0, 0], ["Zr", "2g", 0, 0, 0.195], ["Zr", "2g", 0, 0, 0.3892], ["Ti", "1d", 0.5, 0.5, 0.5], ["Ru", "2h", 0.5, 0.5, 0.0973], ["Ru", "2h", 0.5, 0.5, 0.2914]], "relaxed_in": "r²SCAN", "starting_structure": "a calculated one from the Alexandria database"}, "values": {"sites": {"Zr1": {"Vzz_1e21_V_per_m2": null}, "Zr2": {"Vzz_1e21_V_per_m2": null}, "Zr3": {"Vzz_1e21_V_per_m2": -1.61, "asymmetry": 0.0, "isotope": "91Zr", "quadrupole_coupling_size_MHz": 6.85, "highest_NQR_line_MHz": 2.05}, "Ti": {"Vzz_1e21_V_per_m2": 4.34, "asymmetry": 0.0, "Vzz_axis": "along c", "isotope": "49Ti", "quadrupole_coupling_size_MHz": 25.9, "highest_NQR_line_MHz": 5.56}, "Ru1": {"Vzz_1e21_V_per_m2": -0.96, "asymmetry": 0.0, "isotope": "101Ru", "quadrupole_coupling_size_MHz": 10.7, "highest_NQR_line_MHz": 3.2}, "Ru2": {"Vzz_1e21_V_per_m2": -2.19, "asymmetry": 0.0, "isotope": "101Ru", "quadrupole_coupling_size_MHz": 24.4, "highest_NQR_line_MHz": 7.31}}}, "ground_state": {"method": "r²SCAN", "program": "dft", "energy_above_hull_meV_per_atom": 35, "magnetic_order": "antiferromagnetic"}, "notes_on_the_results": {"notes": ["In 10²¹ V/m², Vzz comes out as −0.09 (asymmetry 0.00) at Zr1 and +0.22 (asymmetry 0.00) at Zr2. That isn't given as a value, since it changes much with the k-points.", "At Zr3, Ru1 and Ru2, a coarser mesh of k-points may change the gradient by up to a quarter, or by 0.04 × 10²¹ V/m² where it is small."]}, "run_times": {"this_property": ["r²SCAN single point with electric field gradients, 2 runs (20 atoms, spin-polarised): 49 s (256 k-points) and 81 s (512 k-points) on 16 vCPUs (AMD EPYC)."]}}